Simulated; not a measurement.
{"formula": "Sr2BN2F", "space_group": "Pnma", "property": "lattice thermal conductivity", "of": {"temperature_K": 600}, "method": {"name": "the phonons' Boltzmann equation with three-phonon, four-phonon and isotope scattering, and wave-like tunnelling between branches, on forces from r²SCAN", "program": "The DFT code, phono3py 4.13 and FourPhonon 1.3, with our own scripts for the force constants", "known_error": "In our test of r²SCAN near 300 K on 7 crystals with such strongly damped phonons, it was typically a factor of 1.4 from the measured value, and mostly too low."}, "notes": ["The conductivity is a mean over directions, for the perfect lattice as it is at 0 K, whether or not that survives to this temperature.", "The force constants were fitted to the forces in 58 randomly displaced supercells, with Born charges found by perturbation theory with r²SCAN.", "The strongest bonds set the cubic forces' share, which says little of a loosely held atom.", "The carriers' medians are weighted by the heat that each mode carries, and that of the free path needn't be the product of the other two. These medians follow whichever modes still carry the heat, so more scattering can raise them.", "Branches are counted from the lowest at each wavevector.", "The phonons' mesh has 275 wavevectors, and a listed mode's share of the heat is that of all its equivalent wavevectors together. The modes nearest Γ also stand for the longer waves that the mesh misses, so their shares, and those of the lowest frequencies, depend on the mesh. The four-phonon rates are sampled at random, so the lifetime and share of a mode that is scattered mostly that way can be far off.", "Tunnelling between branches is in the conductivity, and is left out of the shares of the heat and of the medians.", "The grains' walls are taken to scatter every phonon. The values by axis within one grain have the bulk crystal's tunnelling.", "An element's sites are numbered in the order in which the structure lists them.", "Wavevectors q are in the reciprocal axes of the conventional cell.", "The remaining notes are on the crystal's structure and ground state.", "The gap in r²SCAN is typically 20 to 30% too narrow, by our tests."], "caution": "Some of these results are doubtful; see the notes after them.", "values": {"conductivity_W_per_m_K": 1.5, "conductivity_by_axis_W_per_m_K": {"a": 1.4, "b": 2.0, "c": 1.1}, "isotopically_pure_conductivity_W_per_m_K": 1.5, "conductivity_in_100_nm_grains_W_per_m_K": 1.4, "conductivity_by_axis_within_one_100_nm_grain_W_per_m_K": {"a": 1.2, "b": 1.9, "c": 1.0}, "frequency_below_which_heat_is_carried_in_100_nm_grains_cm-1": {"50%": 59, "90%": 148}, "percent_of_heat_by_the_lowest_three_branches_in_100_nm_grains": 46, "lattice_thermal_diffusivity_mm2_per_s": 0.67, "isochoric_heat_capacity_MJ_per_m3_K": 2.28, "heat_carriers": {"median_free_path_nm": 6.7, "median_speed_km_per_s": 2.4, "median_lifetime_ps": 2.7, "percent_of_heat_capacity_that_carries_half_the_heat": 1.3}, "frequency_below_which_heat_is_carried_cm-1": {"50%": 55, "90%": 142}, "percent_of_heat_by_frequency_cm-1": {"0 to 40": 31, "40 to 60": 25, "60 to 80": 10, "80 to 100": 10, "100 to 120": 7, "120 to 140": 7, "140 to 160": 3, "160 to 180": 3, "over 180": 4}, "percent_of_heat_by_branch": {"1": 18, "2": 21, "3": 10, "4": 12, "5": 3, "6": 3, "7 to 72": 32}, "modes_that_carry_the_most_heat": [{"branch": 2, "at": "q = (1/5, 1/11, 0)", "equivalent_wavevectors": 4, "frequency_cm-1": 28, "speed_km_per_s": 2.5, "lifetime_ps": 22, "percent_of_heat": 3.3}, {"branch": 3, "at": "q = (0, 1/11, 0)", "equivalent_wavevectors": 2, "frequency_cm-1": 42, "speed_km_per_s": 5.3, "lifetime_ps": 7.6, "percent_of_heat": 3.2}, {"branch": 4, "at": "q = (0, 0, 1/5)", "equivalent_wavevectors": 2, "frequency_cm-1": 34, "speed_km_per_s": 4.9, "lifetime_ps": 9.8, "percent_of_heat": 2.8}, {"branch": 4, "at": "q = (1/5, 1/11, 0)", "equivalent_wavevectors": 4, "frequency_cm-1": 55, "speed_km_per_s": 5.1, "lifetime_ps": 4.6, "percent_of_heat": 2.8}, {"branch": 2, "at": "q = (0, 1/11, 1/5)", "equivalent_wavevectors": 4, "frequency_cm-1": 30, "speed_km_per_s": 3.1, "lifetime_ps": 11, "percent_of_heat": 2.5}, {"branch": 3, "at": "q = (1/5, 0, 0)", "equivalent_wavevectors": 2, "frequency_cm-1": 35, "speed_km_per_s": 5.0, "lifetime_ps": 8.2, "percent_of_heat": 2.5}, {"branch": 4, "at": "q = (0, 1/11, 1/5)", "equivalent_wavevectors": 4, "frequency_cm-1": 47, "speed_km_per_s": 4.7, "lifetime_ps": 4.0, "percent_of_heat": 2.0}, {"branch": 2, "at": "q = (1/5, 1/11, 1/5)", "equivalent_wavevectors": 8, "frequency_cm-1": 36, "speed_km_per_s": 2.7, "lifetime_ps": 6.8, "percent_of_heat": 2.0}], "heat_capacity_weighted_anharmonic_linewidth_percent_of_frequency": 6.6, "that_linewidth_without_four_phonon_scattering_percent": 3.4, "cubic_forces_at_classical_thermal_displacements_percent_of_harmonic": 25, "four_phonon_percent_of_heat_carrying_phonons_scattering": 29, "tunnelling_percent_of_conductivity": 27}, "structure": {"cell": {"a": 9.865, "b": 3.908, "c": 10.197}, "sites": [["Sr", "4c", 0.0262, 0.25, 0.1616], ["Sr", "4c", 0.1767, 0.25, 0.5201], ["B", "4c", 0.2289, 0.25, 0.8276], ["N", "4c", 0.1472, 0.25, 0.9337], ["N", "4c", 0.3173, 0.25, 0.7293], ["F", "4c", 0.4538, 0.25, 0.1005]], "relaxed_in": "r²SCAN", "starting_structure": "a measured one from the Crystallography Open Database"}, "ground_state": {"method": "r²SCAN", "program": "dft", "energy_above_hull_meV_per_atom": 0, "magnetic_order": "none"}, "notes_on_the_results": {"notes": ["The conductivity would be 28% higher without four-phonon scattering, and 1% lower in the relaxation-time approximation.", "Our own correction for the longest sound waves, which phono3py's mesh samples poorly, gives 10% of the conductivity.", "Tunnelling isn't calculated again for the mean values without four-phonon scattering, with one isotope of each element and in grains, but is held at 0.42 W/(m K).", "By the fitted force constants, the lowest optical mode at Γ is 35 cm⁻¹, moving the atoms mostly along b, with 75% of its kinetic energy on Sr (44% on Sr1 and 31% on Sr2) and 21% on N (12% on N1); and the lowest mode of the waves that double the cell, at q = (0, 0, 1/2), is 20 cm⁻¹, moving the atoms mostly along b, with 75% of its kinetic energy on Sr (40% on Sr1 and 36% on Sr2) and 15% on N. Under 40 cm⁻¹ the fit can be off by tens of cm⁻¹, and can hide a weak instability.", "At 600 K its phonons are strongly damped. Heat then also shifts their frequencies, which is left out, and can change the value by a third or more.", "A separate calculation of its harmonic spectrum, by frozen waves, found no imaginary mode at its own wavevectors."]}, "run_times": {"this_property": ["Drawing of randomly displaced supercells: 2 s on 4 vCPUs (AMD EPYC).", "r²SCAN single point, 62 runs: from 9 s (120 atoms, 1 k-point) to 43 s (120 atoms, 2×2×2 k-mesh) on 16 vCPUs, summing to 17 min.", "r²SCAN DFPT permittivity and Born charges with their ground state (24 atoms, 24 k-points, further k-points of its own for the field's response): 21 s on 16 vCPUs (AMD EPYC).", "phono3py and FourPhonon, phonon Boltzmann transport with three-phonon scattering and randomly sampled four-phonon processes, after a fit of force constants to given forces (24 atoms, 275 three-phonon q-points): 4.8 min on 16 vCPUs (AMD EPYC).", "Together these used 6.0 vCPU-hours."]}}